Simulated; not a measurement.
{"reaction": "SiMe3(CH2Ph) → SiMe3 + CH2Ph", "what": "Loss of CH2Ph from (benzyl)trimethylsilane as a radical, in the gas", "ligands": {"Me": "methyl", "CH2Ph": "benzyl"}, "about": "Each species is calculated as one uncharged molecule in vacuum, in its lowest form found, whatever its form in a real solid, liquid or vapour. Molecules are chosen to fill series, and some have never been made.", "series": ["Loss of CH2Ph from MMe3(CH2Ph) as a radical, in the gas", "Loss of X from SiMe3X as a radical, in the gas", "Loss of CH2Ph from Si(CH2Ph)Z3 as a radical, in the gas"], "method": {"program": "The DFT code, in Gaussian basis sets, with all electrons and scalar relativity (X2C).", "structures": "Shapes, conformers and spins were searched with the learned potential OrbMol-v2. The lowest few of each spin were then relaxed in PBE0-D3(BJ), which also gave the harmonic vibrations. That used x2c-TZVPPall on C and H, and the energies' basis on other atoms.", "energies": "Single points on those structures, each with a search for lower electronic states, in x2c-TZVPPall (quadruple zeta from K on) with added diffuse functions, and with no counterpoise correction. Open shells are unrestricted, and so is a singlet where that lowers it. Each species has the spin that is lowest in ωB97M-V, which is the main method. ωB97M(2) is a double hybrid.", "CCSD(T)": "On restricted Hartree–Fock orbitals, in x2c-TZVPPall, plus MP2's change on going to x2c-QZVPPall with added diffuse functions. Hf to Hg instead have cc-pwCVTZ-PP and cc-pwCVQZ-PP, with core potentials. The valence is correlated, with any shells just under it, and the rest is frozen. It isn't extrapolated to a complete basis.", "thermal_terms": "An ideal gas at 1 bar, of rigid rotors with PBE0-D3(BJ)'s unscaled harmonic vibrations. The entropy of modes under about 100 cm⁻¹ is damped by Grimme's formula. Only one conformer counts, so entropies and free energies of floppy molecules are rough. All the methods share these terms, and the spin–orbit shift.", "charges_and_bond_orders": "Intrinsic charges and spin populations come from the DFT code's own form of intrinsic atomic orbitals, and bond orders are Wiberg–Mayer indices in similar orbitals.", "spin_orbit_coupling": "Only degenerate radicals' first-order lowering is counted, from their PBE0 orbitals, or for a free atom from the DFT code's built-in PBE atom."}, "check_against_measurements": "On 36 measured main-group bond enthalpies (nearly all to H, halogens or alkyls, and none of them to Ga or In), ωB97M-V is off by a mean of 10 kJ/mol (3.1%), and passes the marks that were set beforehand. Its changes between like molecules are 18% off, and 40 of the 40 clear ones have the right sign. The other methods' mean errors are PBE0-D3(BJ) 4.7% on 39, r²SCAN-D4 5.4% on 39, ωB97M(2) 3.3%, CCSD(T) 3.3% on 38. Cases that the two ωB97M functionals were probably fitted to don't count for those.", "check_of_the_search": "Of 139 random reactions that were searched again, with 2.5 times the effort and other random starts, 0 of 263 species and 2 of 32 saddles came out over 4 kJ/mol lower. The largest fall in a barrier was 41 kJ/mol (13%). The reaction enthalpies moved by a mean of 0.1 kJ/mol (0.04%). That leaves out 1 whose repeat hadn't ended.", "products_less_reactants": {"enthalpy_at_298_K_kJ_per_mol": {"ωB97M-V": 344.4, "PBE0-D3(BJ)": 319.0, "r²SCAN-D4": 301.2, "ωB97M(2)": 344.2, "CCSD(T)": 335.8}, "agreement": "The 5 values agree on its sign. They span 43 kJ/mol, or 13% of ωB97M-V's.", "its_parts_kJ_per_mol": {"ωB97M-V electronic energy": 356.8, "spin–orbit shift": 0.0, "PBE0-D3(BJ) zero-point energy": -13.7, "heating to 298 K": 1.3}, "PBE0-D3(BJ)_entropy_at_298_K_J_per_mol_K": 184, "ωB97M-V_Gibbs_energy_at_1_bar_kJ_per_mol": {"298 K": 290, "500 K": 250, "700 K": 210}, "D3(BJ)_dispersion's_part_of_PBE0's_value_kJ_per_mol": 18.7}, "the_broken_bond_in_PBE0-D3(BJ)": {"ligand": "CH2Ph", "distances_Å": {"Si–C": 1.896}, "bond_order": 0.83, "relaxed_force_constant_N_per_m": 257, "ligand's_intrinsic_charge_e": -0.31, "ligand's_Bader_charge_e": -0.71, "electronic_energy_to_part_the_unrelaxed_fragments_kJ_per_mol": 386, "their_relaxation_afterwards_kJ_per_mol": {"the rest": 0, "the ligand": -55}}, "ceilings_on_the_rate": {"method": "A rough ceiling, as no path was searched: the equilibrium constant, times the rate at which the two products would rejoin if every collision of hard spheres 5 Å across did so, and at most kT/h. A barrier to rejoining, a change of spin or the need to line up makes the real rate lower, perhaps by powers of ten. It's the forward rate alone, in the high-pressure limit, so a small molecule at a reactor's pressure can be far slower, and a surface far faster. The rates aren't checked against measurements, and an error of 10 kJ/mol changes one 8-fold at 300 °C. The methods share their entropies, whose error can be tenfold too, and isn't in the spread.", "200 °C": {"log10_of_the_rate_per_s": {"ωB97M-V": -18.4, "PBE0-D3(BJ)": -15.6, "r²SCAN-D4": -13.6, "ωB97M(2)": -18.4, "CCSD(T)": -17.4}, "spread_across_methods_in_powers_of_ten": 4.8, "in_ωB97M-V": {"set_by": "the products' parting", "ΔH_kJ_per_mol": 343, "log10_of_the_prefactor_of_exp(−ΔH/RT)_per_s": 19.5}}, "300 °C": {"log10_of_the_rate_per_s": {"ωB97M-V": -11.7, "PBE0-D3(BJ)": -9.4, "r²SCAN-D4": -7.8, "ωB97M(2)": -11.7, "CCSD(T)": -10.9}, "spread_across_methods_in_powers_of_ten": 3.9, "in_ωB97M-V": {"set_by": "the products' parting", "ΔH_kJ_per_mol": 343, "log10_of_the_prefactor_of_exp(−ΔH/RT)_per_s": 19.5}}, "400 °C": {"log10_of_the_rate_per_s": {"ωB97M-V": -7.0, "PBE0-D3(BJ)": -5.0, "r²SCAN-D4": -3.7, "ωB97M(2)": -7.0, "CCSD(T)": -6.4}, "spread_across_methods_in_powers_of_ten": 3.4, "in_ωB97M-V": {"set_by": "the products' parting", "ΔH_kJ_per_mol": 342, "log10_of_the_prefactor_of_exp(−ΔH/RT)_per_s": 19.5}}}, "species": [{"species": "SiMe3(CH2Ph)", "name": "(benzyl)trimethylsilane", "formula": "C10H16Si", "spin": "singlet", "starts_relaxed": {"by the learned potential": 32, "by DFT, until clearly higher": 1}, "in_PBE0-D3(BJ)": {"bonds_to_the_centre": [{"ligand": "Me", "count": 3, "distances_Å": {"Si–C": 1.872}, "bond_order": 0.9, "relaxed_force_constant_N_per_m": 285, "ligand's_intrinsic_charge_e": -0.29}, {"ligand": "CH2Ph", "count": 1, "distances_Å": {"Si–C": 1.896}, "bond_order": 0.83, "relaxed_force_constant_N_per_m": 257, "ligand's_intrinsic_charge_e": -0.31}], "angles_degrees": {"C–Si–C": [108, 109, 110]}, "centre's_charge_e": {"intrinsic": 1.19, "Bader": 2.83}, "dipole_moment_D": 0.72, "highest_filled_level_eV": -6.58, "orbital_gap_eV": 6.32, "zero_point_energy_kJ_per_mol": 603.3, "entropy_at_298_K_J_per_mol_K": 466, "strongest_harmonic_infrared_bands_[cm⁻¹,km/mol]": [[859, 133], [872, 219], [1168, 52], [1272, 84], [3127, 45]], "atoms_Å": "Si 0.000 0.000 0.000; C -1.544 -0.210 1.037; H -1.581 -1.210 1.477; H -2.442 -0.075 0.432; H -1.577 0.514 1.854; C 1.525 -0.191 1.073; H 1.538 0.548 1.877; H 2.439 -0.064 0.487; H 1.560 -1.182 1.531; C 0.018 -1.272 -1.374; H 0.000 -2.284 -0.963; H -0.851 -1.156 -2.024; H 0.915 -1.178 -1.991; C -2.343 2.518 -1.112; C -3.454 2.715 -1.917; C -3.405 2.399 -3.266; C -2.231 1.888 -3.800; C -1.123 1.692 -2.992; C -1.157 2.002 -1.633; C 0.020 1.740 -0.753; H -2.393 2.771 -0.058; H -4.362 3.121 -1.488; H -4.271 2.554 -3.897; H -2.176 1.642 -4.854; H -0.209 1.294 -3.420; H 0.055 2.460 0.070; H 0.953 1.851 -1.313"}}, {"species": "SiMe3", "name": "trimethylsilicon", "formula": "C3H9Si", "spin": "doublet", "⟨S²⟩_in_ωB97M-V": 0.751, "starts_relaxed": {"by the learned potential": 16, "by DFT, until clearly higher": 1}, "in_PBE0-D3(BJ)": {"bonds_to_the_centre": [{"ligand": "Me", "count": 3, "distances_Å": {"Si–C": 1.879}, "bond_order": 0.93, "relaxed_force_constant_N_per_m": 273, "ligand's_intrinsic_charge_e": -0.28}], "angles_degrees": {"C–Si–C": [110]}, "centre's_charge_e": {"intrinsic": 0.85, "Bader": 2.1}, "centre's_intrinsic_spin_population": 0.89, "dipole_moment_D": 0.73, "highest_filled_level_eV": -5.2, "orbital_gap_eV": 3.71, "zero_point_energy_kJ_per_mol": 287.4, "entropy_at_298_K_J_per_mol_K": 337, "strongest_harmonic_infrared_bands_[cm⁻¹,km/mol]": [[725, 30], [860, 192], [1261, 46], [3029, 30], [3112, 22]], "atoms_Å": "Si 0.000 0.000 0.000; C 0.054 0.152 1.872; H -0.564 -0.611 2.349; H 1.072 0.048 2.250; H -0.323 1.133 2.182; C 1.090 1.308 -0.794; H 0.731 2.309 -0.529; H 1.080 1.225 -1.882; H 2.124 1.222 -0.457; C -1.767 0.159 -0.618; H -2.412 -0.603 -0.177; H -2.173 1.140 -0.350; H -1.819 0.059 -1.704"}}, {"species": "CH2Ph", "name": "benzyl radical", "formula": "C7H7", "smiles": "[CH2]c1ccccc1", "spin": "doublet", "⟨S²⟩_in_ωB97M-V": 0.791}], "run_times": ["search over shapes, conformers and spins, with the learned potential OrbMol-v2, 3 runs (13 to 27 atoms): 18 to 107 s each on 4 vCPUs (AMD EPYC).", "PBE0-D3(BJ) relaxations and vibrations, in the DFT code (27 atoms): 103 s on 16 vCPUs (AMD EPYC).", "single points in four functionals, with PBE0's charges and bond orders, in the DFT code (27 atoms): 120 s on 16 vCPUs (AMD EPYC).", "PBE0-D3(BJ) relaxations and vibrations, in the DFT code, 2 runs (13 to 14 atoms): 30 to 91 s each on 4 vCPUs (AMD EPYC).", "single points in four functionals, with PBE0's charges and bond orders, in the DFT code, 2 runs (13 to 14 atoms): 47 to 86 s each on 4 vCPUs (AMD EPYC).", "CCSD(T) in a triple-zeta basis, and MP2 in a quadruple-zeta one, in the DFT code (27 atoms): 29 s on one H200.", "CCSD(T) in a triple-zeta basis, and MP2 in a quadruple-zeta one, in the DFT code, 2 runs (13 to 14 atoms): 43 to 287 s each on 16 vCPUs (AMD EPYC).", "PBE0-D3(BJ) single points of the two unrelaxed fragments, in the DFT code (13 atoms): 7 s on 8 vCPUs (AMD EPYC)."]}